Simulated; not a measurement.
{"formula": "MgMnUO6", "space_group": "P4_2nm", "property": "magnetic ordering temperature, exchange couplings and magnons", "method": {"name": "r²SCAN+U (U = 1.7 eV on Mn and 1 eV on uranium) fit to collinear orders' energies, with a classical Monte Carlo", "program": "The DFT code and UppASD 6.0.2", "known_error": "On oxides and fluorides with a U it was mostly too low, and came within a quarter of the measured ordering temperature for 7 of 9 in our first test but only 1 of 11 in a second, where it gave 0.1 to 2 times the measured one, and it was far too high for a ferromagnetic iodide."}, "notes": ["The couplings are from the energies of collinear orders, with the relaxed crystal held. 14 runs were made, in cells of up to 36 atoms. The k-meshes have 24 to 75 points.", "The magnons are from linear spin-wave theory without anisotropy.", "The Curie–Weiss temperature is much rougher than an ordering temperature, and can have the wrong sign where couplings compete.", "A coupling's neighbours are the number of such pairs that an atom of its first site has, on average.", "With the same couplings, quantum spins S would have mean-field and Curie–Weiss temperatures (S + 1)/S times as large as these classical ones.", "With a U the couplings and magnons may still be too strong. Classical spins order too low, which can hide that in the temperature.", "The values leave out spin–orbit coupling.", "The remaining notes are on the crystal's structure and ground state.", "In our tests on oxides, the gap in r²SCAN with a U missed measured ones by 0.5 eV on average, and was about as often too wide as too narrow.", "r²SCAN+U can choose the wrong magnetic order, or give one to a crystal that really has none."], "values": {"curie_temperature_K": 14, "mean_field_temperature_K": 18, "curie_weiss_temperature_K": 18, "model_keeps_the_order": true, "magnon_bandwidth_meV": 5.2, "spin_wave_stiffness_meV_Å2": 15, "exchange_stiffness_pJ_per_m": 0.18, "mean_spins_with_what_they_induce_μB": {"Mn": 3.0}, "chief_couplings": [{"pair": "Mn–Mn", "distance_Å": 4.7, "neighbours": 4, "J_meV": 0.51}, {"pair": "Mn–Mn", "distance_Å": 5.71, "neighbours": 4, "J_meV": 0.47}, {"pair": "Mn–Mn", "distance_Å": 5.71, "neighbours": 4, "J_meV": 0.02}, {"pair": "Mn–Mn", "distance_Å": 6.65, "neighbours": 2, "J_meV": 0.33}]}, "structure": {"cell": {"a": 4.702, "c": 9.292}, "sites": [["Mg", "2a", 0, 0, 0], ["Mn", "2a", 0, 0, 0.3298], ["U", "2a", 0, 0, 0.6653], ["O", "4c", 0.187, 0.187, 0.4863], ["O", "4c", 0.1863, 0.1863, 0.1756], ["O", "4c", 0.2096, 0.2096, 0.8297]], "relaxed_in": "r²SCAN+U (U = 1.7 eV on Mn and 1 eV on uranium)", "starting_structure": "a calculated one from the Alexandria database"}, "ground_state": {"method": "r²SCAN+U", "program": "dft", "energy_above_hull_meV_per_atom": 45, "magnetic_order": "ferromagnetic"}, "notes_on_the_results": {"notes": ["They are fitted to E = −Σ J e·e over pairs of unit vectors, so a positive J favours parallel spins. There are 5 couplings, out to 9.3 Å, which take in those of longer bonds. Of the couplings, 1 is too small to tell from none, and taken as none. The fit has no separate term for 3 bonds within that reach, the shortest at 6.65 Å, so their couplings are either missing or taken in by others. The fit misses the energies by 0.00 meV per spin, where those energies span 3.9 meV per spin.", "All of one atom's couplings add up to: Mn +4.66 meV.", "In the model this order is stable against every small turn, so no spiral, canting or other order lies lower."]}, "run_times": {"this_property": ["r²SCAN+U single point, 9 runs (spin-polarised): from 33 s (18 atoms, 75 k-points) to 3.4 min (36 atoms, 24 k-points) on 4 vCPUs (Intel Xeon), summing to 22 min.", "r²SCAN+U single point, 5 runs (36 atoms, spin-polarised): from 22 s (24 k-points) to 79 s (32 k-points) on 16 vCPUs (Intel Xeon), summing to 3.2 min.", "UppASD, classical Heisenberg Monte Carlo temperature scan with the model's ground state and spin waves (2 spins and 14 couplings per cell, supercells of some thousands of spins): 20 s on 16 vCPUs (AMD EPYC).", "Together these used 2.4 vCPU-hours."]}}